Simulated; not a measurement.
{"title": "The residual resistivity of Ru (hcp) with S on sites of Ru, 3.1 for each 100 of all its sites", "composition, at.%": {"Ru": 96.9, "S": 3.1}, "the perfect crystal": "Ru (hcp), P6_3/mmc (194)", "series": ["The residual resistivity of Ru (hcp) with S on sites of Ru", "The residual resistivity of Ru (hcp) with defects, about 3 for each 100 of all the crystal's sites", "The residual resistivity of metals with S on sites of the host, about 3 for each 100 of all the crystal's sites"], "method": "The Kubo–Greenwood formula, summed by our own script on the levels and velocities of plane-wave PAW DFT in VASP 6.6.1, in r²SCAN, PBEsol and LDA, all on structures that PBEsol relaxed at 400 eV on 2×2×2 k-points. Each method has one self-consistent run on each cell, on 8 other inequivalent k-points, at 400 eV, with a Gaussian smearing of 0.1 eV and the PBE PAW datasets S and Ru. The runs have no spin, and no moments were tried. A periodic cell conducts perfectly by itself, so each one's conductivity, as a mean over directions, was summed with an added scattering rate η of 0.1 to 0.5 eV (a Lorentzian's half width), and fitted to 1/(ρ + aη) + cη. The result is the cells' mean ρ, and the extrapolation is our own. The atoms are at rest, so it leaves out phonons, as well as grain boundaries, surfaces, spin–orbit coupling and localisation beyond the cell.", "structures found by": "Three supercells of different shapes each had 192 Ru sites. In each, 6 random Ru atoms were replaced by S. Each cell was shaken and relaxed on the learned potential PET-MAD, and PBEsol then relaxed its atoms and its cell. The disorder is frozen in, and wasn't annealed. We didn't calculate whether the crystal would hold so much, or would hold it in this form, so a real film may instead have other defects, clusters or a second phase.", "our tests": "We compared about 680 of our results with about 3 defects for each 100 sites, in PBEsol, with the dilute limit by another method and program, which they needn't match exactly. In hosts with ample carriers, about 530 defects with no spin gave a median of 0.99 times that limit, with four fifths between 0.78 and 1.22 times, and all between 0.3 and 2.5. Another 70 weak scatterers, whose limit is under 5 µΩ·cm, gave 0.8 to 2.3 times, and 34 that were run with spin 0.2 to 1.9. In semimetals and other hosts with few carriers, 46 gave 0.1 to 3.3 times. That leaves out the cases that we call unresolved and ten whose guests lay in another place, and no larger amount was compared. The functionals share these errors, so their spread is no bound on them.", "lab check": "This method narrowly passed its lab check on crystals. r²SCAN (or PBEsol, for three with moments) was off by a factor of 1.32 on average, where our limit for passing is 1.35, against the measured residual resistivities of 21 crystals with 2 to 26% of vacancies or solutes. It gave 0.6 to 1.3 times the measured value, but 3.5 times for one nitride whose perfect crystal is unstable. It put in the right order all ten pairs that differ only in amount, and whose measured values differ by over 20%. None had interstitials or exchanged atoms, and none was of NiAl, TiN, Ru, Mo, Rh or Ir.", "results": {"r²SCAN": {"the residual resistivity, in µΩ·cm": 27.3, "the same from each cell alone, µΩ·cm": [25.4, 27.9, 28.5], "the same from η of 0.2 to 0.6 eV, µΩ·cm": 28.0, "the same for the perfect crystal, which should give zero, µΩ·cm": 0.3, "states at the Fermi level, per eV and atom": 0.79, "the perfect crystal's states there": 0.83}, "PBEsol": {"the residual resistivity, in µΩ·cm": 27.3, "the same from each cell alone, µΩ·cm": [25.6, 27.8, 28.6], "the same from η of 0.2 to 0.6 eV, µΩ·cm": 28.0, "the same for the perfect crystal, which should give zero, µΩ·cm": 0.3, "states at the Fermi level, per eV and atom": 0.82, "the perfect crystal's states there": 0.85}, "LDA": {"the residual resistivity, in µΩ·cm": 27.0, "the same from each cell alone, µΩ·cm": [25.2, 27.5, 28.2], "the same from η of 0.2 to 0.6 eV, µΩ·cm": 27.7, "the same for the perfect crystal, which should give zero, µΩ·cm": 0.3, "states at the Fermi level, per eV and atom": 0.82, "the perfect crystal's states there": 0.86}}, "the methods' range, as % of their mean": 1, "the resistivity over the number of defects for each 100 of all the sites, µΩ·cm": {"r²SCAN": 8.7, "PBEsol": 8.7, "LDA": 8.6}, "each element's rough share of the states at the Fermi level within the atoms' spheres, in r²SCAN, %": {"Ru": 99, "S": 1}, "the relaxed cells, in PBEsol": {"density, g/cm³": 12.4, "the perfect crystal's density, g/cm³": 12.7, "swelling over the perfect crystal with as many sites, % by volume (unsure by 0.5 points or more)": 0.2, "the largest principal strain of any cell against the perfect crystal, at equal volumes, % (unsure by up to 2 points)": 0.1, "rms move of the atoms from their sites, Å": 0.08, "shortest and typical distance from an atom of the first element to the nearest of the second, Å": {"S–S": [3.13, 3.73], "S–Ru": [2.28, 2.34], "Ru–Ru": [2.55, 2.61]}}, "the first cell": {"vectors, Å": [[5.376, -9.319, -8.471], [10.758, 0.001, 8.472], [-5.379, -9.32, 8.471]], "atoms, Å": [["S", 0.01, -8.19, 1.12], ["S", 6.77, -8.11, -1.04], ["S", 6.7, -10.53, -3.13], ["S", 4.97, -1.69, 3.01], ["S", 7.76, -2.8, 5.14], ["S", 0.94, -4.08, -1.04], ["Ru", 1.35, -14.75, 1.07], ["Ru", 2.7, -15.53, 3.17], ["Ru", 0.01, -12.43, 1.06], ["Ru", 1.35, -13.2, 3.17], ["Ru", 0.01, -12.41, 5.29], ["Ru", 1.33, -13.19, 7.42], ["Ru", -1.33, -10.1, 5.29], ["Ru", 0.01, -10.86, 7.43], ["Ru", -2.69, -7.75, 5.29], ["Ru", -1.35, -8.55, 7.41], ["Ru", 2.7, -17.07, 1.05], ["Ru", 4.02, -17.78, 3.18], ["Ru", 4.03, -14.76, 5.29], ["Ru", 5.38, -15.53, 7.42], ["Ru", 2.69, -12.43, 1.06], ["Ru", 4.04, -13.2, 3.18], ["Ru", 2.7, -12.42, 5.31], ["Ru", 4.05, -13.19, 7.41], ["Ru", 1.37, -10.14, 1.06], ["Ru", 2.7, -10.87, 3.18], ["Ru", 1.35, -10.09, 5.3], ["Ru", 2.7, -10.87, 7.42], ["Ru", 1.36, -10.08, 9.53], ["Ru", 2.74, -10.85, 11.65], ["Ru", 1.35, -8.53, 3.18], ["Ru", 0.0, -7.76, 5.28], ["Ru", 1.35, -8.53, 7.41], ["Ru", 0.01, -7.76, 9.52], ["Ru", 1.37, -8.51, 11.64], ["Ru", -1.35, -5.44, 5.29], ["Ru", 0.0, -6.22, 7.41], ["Ru", 4.04, -14.75, 1.05], ["Ru", 5.39, -15.51, 3.17], ["Ru", 2.69, -12.43, -3.19], ["Ru", 4.05, -13.19, -1.06], ["Ru", 6.73, -14.74, 5.29], ["Ru", 8.07, -15.52, 7.41], ["Ru", 5.38, -12.43, 1.07], ["Ru", 6.73, -13.2, 3.17], ["Ru", 5.38, -12.42, 5.3], ["Ru", 6.73, -13.2, 7.42], ["Ru", 5.39, -12.42, 9.53], ["Ru", 6.74, -13.2, 11.67], ["Ru", 3.99, -10.08, -3.18], ["Ru", 5.36, -10.89, -1.05], ["Ru", 4.04, -10.1, 1.06], ["Ru", 5.38, -10.87, 3.18], ["Ru", 4.04, -10.1, 5.29], ["Ru", 5.38, -10.87, 7.42], ["Ru", 4.05, -10.09, 9.52], ["Ru", 5.36, -10.88, 11.66], ["Ru", 2.69, -7.76, -3.19], ["Ru", 3.98, -8.54, -1.07], ["Ru", 2.73, -7.74, 1.07], ["Ru", 4.04, -8.55, 3.18], ["Ru", 2.69, -7.77, 5.3], ["Ru", 4.04, -8.54, 7.42], ["Ru", 2.7, -7.76, 9.52], ["Ru", 4.04, -8.53, 11.64], ["Ru", 8.08, -17.08, 5.31], ["Ru", 9.43, -17.87, 7.43], ["Ru", 1.38, -5.39, 1.03], ["Ru", 2.68, -6.2, 3.17], ["Ru", 1.34, -5.45, 5.29], ["Ru", 2.69, -6.22, 7.41], ["Ru", 6.73, -14.76, 1.06], ["Ru", 8.06, -15.55, 3.18], ["Ru", 0.0, -3.1, 1.05], ["Ru", 1.34, -3.88, 3.15], ["Ru", 5.36, -12.47, -3.18], ["Ru", 6.73, -13.2, -1.05], ["Ru", 9.41, -14.75, 9.53], ["Ru", 0.0, -15.52, 3.17], ["Ru", 8.08, -12.43, 5.29], ["Ru", 9.42, -13.2, 7.41], ["Ru", 8.07, -12.43, 9.53], ["Ru", -1.34, -13.2, 3.18], ["Ru", 6.73, -10.1, 1.07], ["Ru", 8.07, -10.87, 3.18], ["Ru", 6.72, -10.1, 5.29], ["Ru", 8.07, -10.88, 7.41], ["Ru", 6.73, -10.1, 9.55], ["Ru", 8.07, -10.88, 11.66], ["Ru", 6.74, -10.1, 13.77], ["Ru", -2.67, -10.85, 7.41], ["Ru", 5.37, -7.75, -3.2], ["Ru", 5.36, -7.77, 1.07], ["Ru", 6.73, -8.55, 3.15], ["Ru", 5.39, -7.75, 5.29], ["Ru", 6.72, -8.55, 7.4], ["Ru", 5.4, -7.77, 9.53], ["Ru", 6.73, -8.54, 11.65], ["Ru", 5.38, -7.78, 13.76], ["Ru", -4.02, -8.53, 7.42], ["Ru", 4.05, -5.45, -3.18], ["Ru", 5.38, -6.18, -1.06], ["Ru", 4.04, -5.42, 1.06], ["Ru", 5.38, -6.21, 3.18], ["Ru", 4.04, -5.44, 5.3], ["Ru", 5.37, -6.22, 7.42], ["Ru", 4.03, -5.44, 9.54], ["Ru", 5.39, -6.21, 11.66], ["Ru", 9.41, -14.75, 5.3], ["Ru", 10.76, -15.53, 7.41], ["Ru", -2.69, -12.42, 5.29], ["Ru", 4.08, -3.87, -1.07], ["Ru", 2.71, -3.11, 1.08], ["Ru", 4.03, -3.91, 3.18], ["Ru", 2.72, -3.15, 5.31], ["Ru", 4.02, -3.87, 7.43], ["Ru", 8.07, -12.43, 1.07], ["Ru", 9.42, -13.2, 3.18], ["Ru", 1.34, -0.77, 1.07], ["Ru", 2.62, -1.53, 3.21], ["Ru", 8.09, -10.89, -1.05], ["Ru", 0.0, -17.08, 1.06], ["Ru", 6.73, -8.52, -5.32], ["Ru", 10.76, -12.43, 5.3], ["Ru", 1.35, -13.21, -1.06], ["Ru", 9.41, -10.1, 1.05], ["Ru", 10.76, -10.87, 3.17], ["Ru", 9.42, -10.1, 5.29], ["Ru", 10.76, -10.87, 7.4], ["Ru", 9.4, -10.14, 9.53], ["Ru", 0.0, -10.88, 3.19], ["Ru", 8.07, -7.74, -3.17], ["Ru", 9.46, -8.56, -1.07], ["Ru", 8.07, -7.77, 1.05], ["Ru", 9.42, -8.55, 3.17], ["Ru", 8.08, -7.78, 5.29], ["Ru", 9.41, -8.54, 7.41], ["Ru", 8.02, -7.75, 9.53], ["Ru", -1.35, -8.54, 3.17], ["Ru", 1.35, -14.75, 5.27], ["Ru", 8.1, -6.15, -1.05], ["Ru", 6.74, -5.43, 1.07], ["Ru", 8.07, -6.2, 3.19], ["Ru", 6.72, -5.51, 5.3], ["Ru", 8.08, -6.21, 7.41], ["Ru", 6.72, -5.43, 9.53], ["Ru", 8.08, -6.21, 11.63], ["Ru", 12.11, -14.75, 5.3], ["Ru", 2.7, -15.53, -1.07], ["Ru", 5.4, -3.09, 1.07], ["Ru", 6.79, -3.94, 3.19], ["Ru", 5.37, -3.1, 5.32], ["Ru", 6.72, -3.9, 7.43], ["Ru", 10.76, -12.42, 1.07], ["Ru", 12.1, -13.2, 3.19], ["Ru", -1.36, -10.08, 9.54], ["Ru", 9.49, -10.07, -3.2], ["Ru", 10.76, -10.87, -1.06], ["Ru", 12.12, -10.1, 5.29], ["Ru", 2.69, -10.89, -1.06], ["Ru", 10.76, -7.76, 1.07], ["Ru", 12.1, -8.54, 3.17], ["Ru", 10.75, -7.76, 5.31], ["Ru", 1.37, -8.53, -1.07], ["Ru", 9.42, -5.43, 1.06], ["Ru", 10.77, -6.22, 3.17], ["Ru", 9.44, -5.47, 5.3], ["Ru", 10.74, -6.25, 7.42], ["Ru", 9.4, -5.41, 9.53], ["Ru", 0.01, -6.2, 3.19], ["Ru", 2.7, -12.42, 9.55], ["Ru", 9.45, -3.89, 3.17], ["Ru", 9.34, -3.89, 7.4], ["Ru", 8.07, -3.13, 9.51], ["Ru", -1.35, -3.88, 3.18], ["Ru", 6.69, -0.7, 5.33], ["Ru", 8.08, -1.56, 7.43], ["Ru", 12.1, -10.09, 1.07], ["Ru", 13.44, -10.87, 3.18], ["Ru", 5.39, -17.06, 5.29], ["Ru", 12.08, -8.52, -1.05], ["Ru", 13.45, -7.76, 1.06], ["Ru", 4.04, -8.53, -5.29], ["Ru", 6.73, -14.75, 9.53], ["Ru", 13.45, -6.21, 3.18], ["Ru", 12.11, -5.44, 5.29], ["Ru", 2.74, -6.25, -1.06], ["Ru", 10.82, -3.1, 5.33], ["Ru", 4.08, -10.06, 13.77], ["Ru", 10.75, -1.49, 7.42], ["Ru", 14.78, -10.08, 1.07], ["Ru", 5.36, -10.85, -5.32]]}, "run_times": ["relaxations with the learned potential PET-MAD, and not DFT, 4 runs (192 atoms): 36 to 92 s each on 4 vCPUs (AMD EPYC).", "PBEsol relaxation, in VASP, 5 runs (192 atoms): 1,174 to 4,749 s each on 32 vCPUs (AMD EPYC, Intel Xeon).", "r²SCAN single point with optical matrix elements, in VASP, 6 runs (192 atoms): 1,785 to 4,899 s each on 32 vCPUs (AMD EPYC, Intel Xeon).", "PBEsol single point with optical matrix elements, in VASP, 6 runs (192 atoms): 1,512 to 2,555 s each on 32 vCPUs (AMD EPYC, Intel Xeon).", "LDA single point with optical matrix elements, in VASP, 6 runs (192 atoms): 1,815 to 3,692 s each on 32 vCPUs (AMD EPYC)."]}